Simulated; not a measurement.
{"formula": "La2MgPtO6", "space_group": "R-3", "property": "band gap under pressure", "method": {"name": "r²SCAN, from cells of slightly less and more volume with the shape and atoms relaxed, at 0 K", "program": "dft", "known_error": "In our tests of r²SCAN on nine mostly stiff crystals without moments, the gap's dE/d ln V was on average 1.0 eV from the measured one and its dE/dP 7 meV per GPa, though a soft crystal's error per GPa can be many times that."}, "notes": ["The slopes leave out spin–orbit coupling, which can change them.", "The remaining notes are on the crystal's structure and ground state.", "In our tests on compounds of Rh, Ir, Pd, Pt or Au with oxygen or a halogen, the gap in r²SCAN was typically 30 to 50% narrower than HSE06's, which may itself be too wide."], "structure": {"cell": {"a": 5.666, "c": 13.361}, "sites": [["La", "6c", 0, 0, 0.2508], ["Mg", "3a", 0, 0, 0], ["Pt", "3b", 0, 0, 0.5], ["O", "18f", 0.0028, 0.4247, 0.2496]], "relaxed_in": "r²SCAN", "starting_structure": "a calculated one from the Alexandria database"}, "values": {"gap_slope_with_pressure_meV_per_GPa": 22.3, "gap_slope_with_log_volume_eV": -3.67, "least_direct_gap_slope_with_log_volume_eV": -3.67, "hydrostatic_bulk_modulus_GPa": 164}, "ground_state": {"method": "r²SCAN", "program": "dft", "energy_above_hull_meV_per_atom": 8, "band_gap_eV": 2.69, "band_gap_with_spin_orbit_eV": 2.66, "magnetic_order": "none"}, "notes_on_the_results": {"notes": ["With 2% less and more volume (steps of 0.02 in ln V), and the shape and atoms relaxed, the pressure changes by +3.44 and −3.12 GPa, which is a bulk modulus of 164 GPa. Each 1% of volume changes a by 0.30% and c by 0.41%.", "The r²SCAN gap changes by +75 meV when squeezed and by −72 meV when stretched, so dE/d ln V is −3.67 eV and dE/dP is 22.3 meV per GPa.", "The gap stays direct, so the least direct gap has nearly the same slope.", "The remaining notes are on the crystal's structure and ground state.", "The crystal lies 8 meV per atom above another structure of this formula, one built by analogy with a form of Pr₂MgPtO₆, in space group P2_1/c."]}, "run_times": {"this_property": ["r²SCAN relaxation in a fixed cell, 5 runs (10 atoms, 7×7×7 k-mesh): from 6 s to 11 s (both of those: 5 steps) on 16 vCPUs (AMD EPYC), summing to 40 s.", "r²SCAN single point with band energies, 3 runs (10 atoms, bands at 47 k-points): from 9 s (4×4×4 k-mesh) to 11 s (80 k-points) on 4 vCPUs (AMD EPYC), summing to 30 s.", "Together these used 13 vCPU-minutes."]}}